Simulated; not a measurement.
{"formula": "Sr2AlRhO6", "space_group": "Fm-3m", "property": "Bader charges", "method": {"name": "r²SCAN, with Bader's analysis of the density", "program": "our DFT code", "known_error": "In our tests on over 100 crystals, our DFT code's and VASP's mean charges of an element differed by 0.01 e in the median, and by about 0.3 e at most, in perchlorates, where our DFT code's match a calculation with all the electrons."}, "notes": ["A Bader charge is not an oxidation state: in a salt it's usually smaller, and in an alloy it also counts how the atoms share the space.", "Our own script averages the atoms' charges, and gives any maximum of the density on a bond between two like atoms of a non-metal or metalloid to those atoms.", "Electrons between the atoms, as in an electride, count as an atom's unless the density has a maximum there.", "The remaining notes are on the crystal's structure and ground state.", "Without a U, r²SCAN can turn an insulating oxide or halide with moments into a metal.", "r²SCAN can give a metal moments that are too large, or that the real one lacks, and can choose the wrong order."], "caution": "The crystal's structure or ground state is in some doubt; see the notes after the results.", "values": {"mean_charges_e": {"Sr": 1.63, "Al": 2.6, "Rh": 1.81, "O": -1.28}, "mean_basin_volumes_Å3": {"Sr": 14.9, "Al": 3.1, "Rh": 9.7, "O": 11.8}}, "structure": {"cell": {"a": 7.687}, "sites": [["Sr", "8c", 0.25, 0.25, 0.25], ["Al", "4a", 0, 0, 0], ["Rh", "4b", 0.5, 0.5, 0.5], ["O", "24e", 0.2461, 0, 0]], "relaxed_in": "r²SCAN", "starting_structure": "a calculated one from the Alexandria database"}, "ground_state": {"method": "r²SCAN", "program": "our DFT code", "energy_above_hull_meV_per_atom": 0, "magnetic_order": "antiferromagnetic"}, "notes_on_the_results": {"notes": ["The remaining notes are on the crystal's structure and ground state.", "The crystal's relaxation began in space group I4/m with 10 atoms in the primitive cell, and ended within 0.03 Å of the higher symmetry of space group Fm-3m.", "Against the structure on which the magnetic orders were first compared, the lowest one's relaxation shifts atoms by up to 0.04 Å.", "The ground state leaves out spin–orbit coupling, which is strong on Rh, and can change or remove the moments, and with them the order and any gap."]}, "run_times": {"this_property": ["Our DFT code, r²SCAN single point with Bader charges (20 atoms, 512 k-points, spin-polarised): 75 s on 16 vCPUs (AMD EPYC)."]}}